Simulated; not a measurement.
{"formula": "HfZnGa", "space_group": "C2/m", "property": "relaxed structure and formation energy", "method": {"name": "r²SCAN", "program": "dft", "known_error": "On alloys and other crystals with few anions or none in our tests, it missed measured formation enthalpies by 0.05 eV per atom and volumes by 1.5% on average. Its competing phases and elements may have used any of our builds. Put on one zero, their energies agreed within 0.13 meV per atom in nine of ten, but about one magnetic run in fifty ended in another state."}, "notes": ["A learned potential took the relaxation's first steps, and DFT finished it. No distortion of lower symmetry was looked for, except any that an order of spins or orbitals brings, so the crystal may be unstable against one.", "The values with spin–orbit coupling rest on a further run, with no atom moved. All the others leave it out.", "The hull is built from a list of measured and predicted phases of these elements, in the same method. Most of those were relaxed by a learned potential and then loosely by DFT, which in a few left the potential's cell as it was.", "In our tests the cohesive energies of 22 transition metals missed by 0.4 eV per atom on average, and a compound carries its elements' errors in proportion.", "The states at the Fermi level are averaged over about 0.1 eV.", "The formation energy is relative to hcp Hf, hcp Zn and α-Ga."], "values": {"formation_energy_eV_per_atom": -0.441, "energy_above_hull_meV_per_atom": 17, "cohesive_energy_eV_per_atom": 4.0, "band_gap_eV": 0.0, "states_at_fermi_level_per_eV_per_atom": 0.32, "unenhanced_sommerfeld_coefficient_mJ_per_K2_per_mol_of_atoms": 0.75, "density_g_per_cm3": 10.47, "volume_Å3_per_atom": 16.58, "magnetic_order": "none", "formation_energy_with_spin_orbit_eV_per_atom": -0.44, "band_gap_with_spin_orbit_eV": 0.0, "states_at_fermi_level_with_spin_orbit_per_eV_per_atom": 0.32, "dimensions_of_bonding": 3, "is_polar": false, "nearest_neighbours_Å": {"Zn–Ga": 2.44, "Hf–Ga": 2.83}, "neighbours": {"Hf": "6 Ga at 2.83 to 3.19 Å, 6 Zn at 2.90 to 3.13 Å and 4 Hf (1 at 3.24, 1 at 3.34 and 2 at 3.72 Å)", "Zn": "3 Ga (2 at 2.44 and 1 at 2.71 Å), 1 Zn at 2.45 Å and 6 Hf at 2.90 to 3.13 Å", "Ga": "3 Zn (2 at 2.44 and 1 at 2.71 Å), 1 Ga at 2.52 Å and 6 Hf at 2.83 to 3.19 Å"}, "lowest_mixture_of_other_formulas": [{"formula": "HfZn2Ga", "space_group": "P4/mmm", "share_of_atoms": 0.667, "formation_energy_eV_per_atom": -0.385, "structure_is_from": "the Materials Project"}, {"formula": "HfGa", "space_group": "I4_1/amd", "share_of_atoms": 0.333, "formation_energy_eV_per_atom": -0.604, "structure_is_by_analogy": true}], "energy_above_that_mixture_meV_per_atom": 17}, "structure": {"cell": {"a": 9.801, "b": 4.117, "c": 6.453, "beta": 130.15}, "sites": [["Hf", "4i", 0.0435, 0, 0.2964], ["Zn", "4i", 0.3404, 0, 0.887], ["Ga", "4i", 0.3348, 0, 0.3015]], "relaxed_in": "r²SCAN", "before_relaxation": {"source": "a calculated one from the Alexandria database", "space_group": "C2/m", "cell": {"a": 9.945, "b": 4.111, "c": 6.5, "beta": 129.68}, "sites": [["Hf", "4i", 0.0517, 0, 0.305], ["Zn", "4i", 0.3421, 0, 0.8925], ["Ga", "4i", 0.3365, 0, 0.2993]]}}, "notes_on_the_results": {"notes": ["The HfGa in the mixture lies 29 meV per atom below a measured form, which is in space group Pbcm (COD 1522450).", "Another structure of this formula, one built by analogy with a form of HfZnAl, in space group Imma, lies 34 meV per atom above the crystal.", "No lower state came from starting with parallel spins."]}, "run_times": {"relaxation_and_ground_state": ["The learned potential PET-MAD, first guess at the structure, which DFT may not use (6 atoms): 9 s on 4 vCPUs (AMD EPYC).", "r²SCAN single point, 5 runs (6 atoms): from 15 s (96 k-points, spin-polarised) to 35 s (1,008 k-points) on 4 vCPUs (Intel Xeon), summing to 1.9 min.", "r²SCAN relaxation (6 atoms, 400 k-points, 8 steps): 17 s on 16 vCPUs (Intel Xeon).", "r²SCAN single point with band energies (6 atoms, 450 k-points, bands at 596 k-points): 11 s on 16 vCPUs (Intel Xeon).", "r²SCAN single point with density of states (6 atoms, 196 k-points, 1,568-point k-mesh for the density of states): 11 s on 16 vCPUs (Intel Xeon).", "r²SCAN+SOC single point with density of states (6 atoms, 196 k-points, 1,568-point k-mesh for the density of states): 16 s on 16 vCPUs (AMD EPYC).", "Together these used 23 vCPU-minutes."]}}